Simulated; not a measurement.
{"formula": "K2Os3NbO12", "space_group": "C2", "property": "relaxed structure and formation energy", "method": {"name": "r²SCAN", "program": "dft", "known_error": "On oxides and halides in our tests, it missed measured formation enthalpies by 0.07 eV per atom and volumes by 1% on average. Its competing phases and elements may have used any of our builds. Put on one zero, their energies agreed within 0.13 meV per atom in nine of ten, but about one magnetic run in fifty ended in another state."}, "notes": ["The values with spin–orbit coupling rest on a further run, with no atom moved and the spins started along c. All the others leave it out.", "The hull is built from a list of measured and predicted phases of these elements, in the same method. Most of those were relaxed by a learned potential and then loosely by DFT, which in a few left the potential's cell as it was.", "In our tests the cohesive energies of 22 transition metals missed by 0.4 eV per atom on average, and a compound carries its elements' errors in proportion.", "A label such as Os1 counts that element's sites, in the structure's order.", "The formation energy is relative to bcc K, hcp Os, bcc Nb and O₂ molecules.", "Our list of phases has no other structure of this formula, so none was compared.", "Its gap is called direct or indirect in the zone of the magnetic cell, which is twice as large as the crystal's primitive cell and folds its bands.", "The magnetic orders were compared without spin–orbit coupling, which is strong on Os, and can change which is lowest.", "r²SCAN can choose the wrong magnetic order, or give one to a crystal that really has none."], "caution": "Some of these results are doubtful; see the notes after them.", "structure": {"cell": {"a": 12.341, "b": 7.194, "c": 7.26, "beta": 124.25}, "sites": [["K", "4c", 0.109, 0, 0.3547], ["Os", "2a", 0, 0.4257, 0], ["Os", "4c", 0.2424, 0.1771, 0.9812], ["Nb", "2b", 0, 0.4561, 0.5], ["O", "4c", 0.0674, 0.4193, 0.3127], ["O", "4c", 0.1163, 0.2215, 0.0466], ["O", "4c", 0.1226, 0.2214, 0.6814], ["O", "4c", 0.1241, 0.6085, 0.0543], ["O", "4c", 0.1311, 0.6229, 0.6953], ["O", "4c", 0.1905, 0.9215, 0.9527]], "relaxed_in": "r²SCAN", "before_relaxation": {"source": "a calculated one from the Alexandria database", "space_group": "R-3m", "cell": {"a": 7.228, "c": 18.176}, "sites": [["K", "6c", 0, 0, 0.3648], ["Os", "9d", 0.5, 0, 0.5], ["Nb", "3a", 0, 0, 0], ["O", "18h", 0.126, 0.874, 0.1809], ["O", "18h", 0.1339, 0.8661, 0.9387]]}}, "values": {"formation_energy_eV_per_atom": -1.642, "energy_above_hull_meV_per_atom": 39, "cohesive_energy_eV_per_atom": 5.34, "band_gap_eV": 0.05, "gap_is_direct": false, "least_direct_gap_eV": 0.13, "density_g_per_cm3": 5.82, "volume_Å3_per_atom": 14.8, "magnetic_order": "antiferromagnetic", "kind_of_order_is_decided_in_this_method": true, "net_moment_μB_per_formula_unit": 0.0, "formation_energy_with_spin_orbit_eV_per_atom": -1.65, "band_gap_with_spin_orbit_eV": 0.0, "dimensions_of_bonding": 3, "is_polar": true, "nearest_neighbours_Å": {"Os–O": 1.84, "Nb–O": 1.87, "K–O": 2.78}, "neighbours": {"K": "12 O at 2.78 to 3.74 Å [3 more O at 3.88 to 3.93 Å]", "Os1 and Os2": "6 O at 1.84 to 1.99 Å [OsO₆ octahedron, angles 82 to 95°]", "Nb": "6 O (2 at 1.87, 2 at 1.97 and 2 at 2.15 Å) [NbO₆ octahedron, uneven bonds, angles 77 to 100°]", "O1": "1 Os at 1.93 Å, 1 Nb at 1.97 Å (Os–O–Nb 138°) and 2 K at 3.05 and 3.36 Å", "O2": "2 Os at 1.89 and 1.95 Å (136° apart) and 2 K at 2.79 and 3.10 Å", "O3": "1 Os at 1.84 Å, 1 Nb at 2.15 Å (Os–O–Nb 133°) and 2 K at 2.78 and 3.15 Å", "O4": "2 Os at 1.87 and 1.88 Å (146° apart)", "O5": "1 Nb at 1.87 Å, 1 Os at 1.99 Å (Nb–O–Os 142°) and 2 K at 3.54 and 3.58 Å", "O6": "2 Os at 1.89 and 1.92 Å (142° apart) and 1 K at 3.11 Å"}, "shortest_distances_of_other_pairs_Å": {"Os–Os": 3.55, "Os–Nb": 3.64, "K–Os": 3.73, "K–Nb": 3.91}, "lowest_mixture_of_other_formulas": [{"formula": "KOs2O6", "space_group": "P-1", "share_of_atoms": 0.7, "formation_energy_eV_per_atom": -1.335, "structure_is_from": "the Materials Project"}, {"formula": "KNbO3", "space_group": "R3m", "share_of_atoms": 0.139, "formation_energy_eV_per_atom": -2.777, "structure_is_from": "the Materials Project"}, {"formula": "KNb5O13", "space_group": "Pbcm", "share_of_atoms": 0.106, "formation_energy_eV_per_atom": -2.877, "structure_is_from": "the Materials Project"}, {"formula": "OsO4", "space_group": "C2/c", "share_of_atoms": 0.056, "formation_energy_eV_per_atom": -1.023, "structure_is_from": "the Materials Project"}], "energy_above_that_mixture_meV_per_atom": 39}, "notes_on_the_results": {"notes": ["DFT reaches this structure both by itself and after a learned potential has taken the relaxation's first steps. No distortion of lower symmetry was looked for, except any that an order of spins or orbitals brings, so the crystal may be unstable against one.", "The crystal's relaxation began in space group R-3m with 18 atoms in the primitive cell, and didn't keep that symmetry.", "Through its 6 O, each Os shares corners with 4 Os (Os–O–Os 136 to 146°) and 2 Nb. Through its 6 O, Nb shares corners with 6 Os. That count leaves out K.", "Against the structure on which the magnetic orders were first compared, the lowest one's relaxation shifts atoms by up to 0.52 Å.", "With spin–orbit coupling any gap is at most 0.03 eV.", "Without a U, the gap in r²SCAN of a compound with moments on an open d shell can be several times too narrow."]}, "run_times": {"relaxation_and_ground_state": ["The learned potential PET-MAD, first guess at the structure, which DFT may not use (18 atoms): 15 s on 4 vCPUs (AMD EPYC).", "r²SCAN single point, 5 runs (18 atoms): from 8 s (4×4×4 k-mesh, light settings) to 19 s (50 k-points, spin-polarised) on 4 vCPUs (Intel Xeon), summing to 78 s.", "r²SCAN single point, 13 runs (spin-polarised): from 11 s (18 atoms, 4×4×4 k-mesh, light settings) to 4.4 min (36 atoms, 256 k-points) on 16 vCPUs (Intel Xeon), summing to 18 min.", "r²SCAN relaxation, 14 runs (spin-polarised): from 14 s (18 atoms, 4×4×4 k-mesh, 4 steps) to 8.1 min (36 atoms, 72 k-points, 17 steps) on 16 vCPUs, summing to 31 min.", "r²SCAN single point, 2 runs (36 atoms, spin-polarised): 3.0 min (32 k-points, light settings) and 4.2 min (24 k-points) on 16 vCPUs.", "r²SCAN single point with band energies, 4 runs (36 atoms, spin-polarised): from 81 s (64 k-points, bands at 11 k-points) to 4.7 min (256 k-points, bands at 150 k-points) on 16 vCPUs, summing to 12 min.", "r²SCAN+SOC single point with band energies (36 atoms, 64 k-points, bands at 11 k-points): 2.3 min on 16 vCPUs (Intel Xeon).", "Together these used 19 vCPU-hours."]}}